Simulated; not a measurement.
{"formula": "PbPuO4", "space_group": "Pbcm", "property": "magnetic ground state among collinear orders", "method": {"name": "r²SCAN", "program": "dft", "known_error": "On compounds of Ce, Yb and the actinides in our tests, it told rightly whether a magnet has a net moment or is an antiferromagnet in 29 of 41, and gave moments to 30 of 43 that have no magnetic order."}, "notes": ["The moments are spins alone, and a site's is that within a sphere whose radius is about 0.4 of its atom's shortest bond.", "A label such as O1 counts that element's sites, in the structure's order.", "The values with spin–orbit coupling rest on a further run, with no atom moved and the spins started along c. All the others leave it out. A small change in an actinide's spin doesn't show that the coupling matters little.", "A partly filled 5f shell has several states in r²SCAN, and a calculation can end in one that is up to 0.1 eV per atom above the lowest, with another gap and another ranking of the magnetic orders.", "The moments on plutonium are the spins alone, without the orbital moment, which opposes the spin and is usually as large or larger. The real moments on plutonium, and their order, may be quite different, or they may vanish.", "r²SCAN puts the filled 5f levels of plutonium too high and the empty ones too low, so the real gap may be much wider than r²SCAN's, as it was by 1.5 to 2 eV in our tests of three dioxides.", "The ground state's two gaps alone don't show whether spin–orbit coupling has inverted the bands.", "With spin–orbit coupling a gap in r²SCAN is usually too narrow, unless the bands are inverted, so it needn't be nearer the real one than the gap without."], "caution": "Some of these results are doubtful; see the notes after them.", "structure": {"cell": {"a": 5.419, "b": 7.988, "c": 8.229}, "sites": [["Pb", "4d", 0.4827, 0.2019, 0.25], ["Pu", "4a", 0, 0, 0], ["O", "4c", 0.1707, 0.25, 0], ["O", "4d", 0.137, 0.5357, 0.25], ["O", "8e", 0.2939, 0.5837, 0.58]], "relaxed_in": "r²SCAN", "starting_structure": "a guess, made by putting other elements into another crystal's structure, and relaxing or resizing it with learned potentials"}, "values": {"magnetic_order": "ferromagnetic", "kind_of_order_is_decided_in_this_method": false, "net_moment_μB_per_formula_unit": 2.0, "magnetisation_T": 0.26, "site_moments_μB": {"Pu": 1.86, "O1": -0.09, "O2": -0.09, "O3": -0.1}, "with_spin_orbit": {"sizes_of_spin_moments_μB": {"Pu": 1.71}, "net_spin_moment_μB_per_formula_unit": 1.88}, "without_it_on_the_same_k_points": {"sizes_of_spin_moments_μB": {"Pu": 1.86}, "net_spin_moment_μB_per_formula_unit": 2.0}, "list_of_orders": [{"order": "parallel spins", "energy_meV_per_magnetic_atom": 0}, {"order": "spins opposed in none of the Pu–Pu pairs at 3.99 Å, none at 4.11 Å and all at 5.42 Å", "energy_meV_per_magnetic_atom": 1.0}, {"order": "spins opposed in half of the Pu–Pu pairs at 3.99 Å, none at 4.11 Å and none at 5.42 Å", "energy_meV_per_magnetic_atom": 9.4}, {"order": "spins opposed in half of the Pu–Pu pairs at 3.99 Å, none at 4.11 Å and all at 5.42 Å", "energy_meV_per_magnetic_atom": 10.0}, {"order": "spins opposed in all of the Pu–Pu pairs at 3.99 Å, none at 4.11 Å and all at 5.42 Å", "energy_meV_per_magnetic_atom": 17.5}]}, "ground_state": {"method": "r²SCAN", "program": "dft", "energy_above_hull_meV_per_atom": 20}, "notes_on_the_results": {"notes": ["By their coarse meshes of k-points, the list's energies can be several meV off.", "The magnetic order is undecided, since the lowest states are too close to rank with confidence. One of them has opposed spins and no net moment, and the values are for another.", "This is the lowest state found from 19 collinear starts. The list's distances and energies, per Pu, are from rougher runs with fewer k-points, on the structure relaxed from parallel spins. With the full k-points, and relaxed only where that promised a gain, the best other state lies 1.0 meV per Pu higher. The list leaves out further states, from +11.4 up."]}}